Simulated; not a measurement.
{"formula": "CuPdO2", "space_group": "Pmna", "property": "relaxed structure and formation energy", "method": {"name": "r²SCAN", "program": "our DFT code", "known_error": "On oxides and halides in our tests, it missed measured formation enthalpies by 0.07 eV per atom and volumes by 1% on average. Its competing phases and elements may have used one too. Put on one zero, their energies agreed within 0.13 meV per atom in nine of ten, but about one magnetic run in fifty ended in another state."}, "notes": ["A learned potential took the relaxation's first steps, and DFT finished it. No distortion of lower symmetry was looked for, except any that an order of spins or orbitals brings, so the crystal may be unstable against one.", "The hull is built from a list of measured and predicted phases of these elements, in the same method. Most of those were relaxed by a learned potential and then loosely by DFT, which in a few left the potential's cell as it was.", "In our tests the cohesive energies of 22 transition metals missed by 0.4 eV per atom on average, and a compound carries its elements' errors in proportion.", "The formation energy is relative to fcc Cu, fcc Pd (ferromagnetic in r²SCAN, unlike the real metal; the moments lower that metal by about 10 meV per Pd atom) and O₂ molecules.", "The relaxed crystal is itself among the listed phases, one from the Materials Project.", "r²SCAN binds monovalent Cu in oxides too weakly against divalent Cu and the metal, by about 0.1 eV for each Cu atom in our test against measurement. So it makes Cu₂O unstable against CuO and Cu, though the real one is stable.", "Its gap is called direct or indirect in the zone of the magnetic cell, which is twice as large as the crystal's primitive cell and folds its bands.", "r²SCAN can choose the wrong magnetic order, or give one to a crystal that really has none."], "caution": "Some of these results are doubtful; see the notes after them.", "structure": {"cell": {"a": 5.247, "b": 4.184, "c": 4.214}, "sites": [["Cu", "2a", 0, 0, 0], ["Pd", "2c", 0.5, 0.5, 0], ["O", "4g", 0.25, 0.2333, 0.25]], "relaxed_in": "r²SCAN", "before_relaxation": {"source": "a calculated one from the Materials Project", "space_group": "Pmna", "cell": {"a": 5.248, "b": 4.19, "c": 4.216}, "sites": [["Cu", "2a", 0, 0, 0], ["Pd", "2c", 0.5, 0.5, 0], ["O", "4g", 0.25, 0.2337, 0.25]]}}, "values": {"formation_energy_eV_per_atom": -0.712, "energy_above_hull_meV_per_atom": 0, "cohesive_energy_eV_per_atom": 4.13, "band_gap_eV": 0.94, "gap_is_direct": false, "least_direct_gap_eV": 1.09, "density_g_per_cm3": 7.25, "volume_Å3_per_atom": 11.56, "magnetic_order": "antiferromagnetic", "kind_of_order_is_decided_in_this_method": true, "net_moment_μB_per_formula_unit": 0.0, "dimensions_of_bonding": 3, "is_polar": false, "nearest_neighbours_Å": {"Cu–O": 1.95, "Pd–O": 2.02}, "neighbours": {"Cu": "4 O at 1.95 Å and 4 Pd at 2.97 Å [CuO₄ square, angles 85 to 95°]", "Pd": "4 O at 2.02 Å and 4 Cu at 2.97 Å [PdO₄ square, angles 81 to 99°]", "O": "2 Cu at 1.95 Å and 2 Pd at 2.02 Å"}, "shortest_distances_of_other_pairs_Å": {"Cu–Cu": 3.36, "Pd–Pd": 3.36}, "lowest_mixture_of_other_formulas": [{"formula": "CuO", "space_group": "C2/c", "share_of_atoms": 0.5, "formation_energy_eV_per_atom": -0.771, "structure_is_from": "the Materials Project"}, {"formula": "PdO", "space_group": "P4_2/mmc", "share_of_atoms": 0.5, "formation_energy_eV_per_atom": -0.586, "structure_is_from": "the Materials Project"}], "energy_above_that_mixture_meV_per_atom": -33}, "notes_on_the_results": {"notes": ["Through its 4 O, Cu shares edges with 2 Pd, and corners with 4 Cu (Cu–O–Cu 120°) and 4 Pd. Through its 4 O, Pd shares edges with 2 Cu, and corners with 4 Cu and 4 Pd (Pd–O–Pd 113°).", "Only estimates put some other structures of this formula higher, so one may still be lower. They rest partly on a stored DFT result in VASP's r²SCAN, shifted by a fit to the scale of our DFT code's r²SCAN, and partly on a structure that a learned potential relaxed, and DFT didn't. The nearest are in space groups Pmmm and P2/m, and are estimated to lie about 50 and 160 meV per atom higher.", "Without a U, the gap in r²SCAN of a compound with moments on an open d shell can be several times too narrow."]}, "run_times": {"relaxation_and_ground_state": ["The learned potential PET-MAD, first guess at the structure, which DFT may not use (8 atoms): 29 s on 4 vCPUs (Intel Xeon).", "Our DFT code, r²SCAN single point, 15 runs: from 7 s (8 atoms, 300 k-points, light settings) to 65 s (16 atoms, 210 k-points, spin-polarised) on 4 vCPUs, summing to 5.5 min.", "Our DFT code, r²SCAN single point, 3 runs (16 atoms, 144 k-points, spin-polarised, light settings): 7 to 9 s each on 16 vCPUs (AMD EPYC), summing to 24 s.", "Our DFT code, r²SCAN relaxation (8 atoms, 420 k-points, spin-polarised, 6 steps): 98 s on 4 vCPUs (AMD EPYC 7R43).", "Our DFT code, r²SCAN relaxation (16 atoms, 108 k-points, spin-polarised, 6 steps): 19 s on 16 vCPUs (Intel Xeon).", "Our DFT code, r²SCAN single point with band energies, 3 runs (16 atoms, 210 k-points, spin-polarised): from 46 s (bands at 20 k-points) to 92 s (bands at 138 k-points) on 4 vCPUs, summing to 3.2 min.", "Together these used 55 vCPU-minutes."]}}